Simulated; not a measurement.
{"formula": "Sr2AmTaO6", "space_group": "P2_1/c", "property": "magnetic ground state among collinear orders", "method": {"name": "r²SCAN", "program": "dft", "known_error": "On compounds of Ce, Yb and the actinides in our tests, it told rightly whether a magnet has a net moment or is an antiferromagnet in 29 of 41, and gave moments to 30 of 43 that have no magnetic order."}, "notes": ["The moments are spins alone, and a site's is that within a sphere whose radius is about 0.4 of its atom's shortest bond.", "The values with spin–orbit coupling rest on a further run, with no atom moved and the spins started along c. All the others leave it out.", "Rough estimates, from structures that learned potentials relaxed, put some other structures of this formula higher, and DFT didn't calculate them.", "Nearly all the compounds of Am from which the hull is built are copies of like elements' compounds, so a missing competing phase is likelier than usual.", "A partly filled 5f shell has several states in r²SCAN, and a calculation can end in one that is up to 0.1 eV per atom above the lowest, with another gap and another ranking of the magnetic orders. In our tests against measurement, r²SCAN bound trivalent americium too weakly, by about 0.8 eV for each Am atom, and tetravalent by 0.4. So it can make americium divalent where it really isn't.", "The moments on americium are the spins alone, without the orbital moment. In trivalent americium, the usual kind, the orbital moment cancels the spin, so americium may really have no moment.", "r²SCAN puts the filled 5f levels of americium too high and the empty ones too low, so the real gap may be much wider than r²SCAN's, as it was by 1.5 to 2 eV in our tests of three dioxides.", "The ground state's two gaps alone don't show whether spin–orbit coupling has inverted the bands.", "With spin–orbit coupling a gap in r²SCAN is usually too narrow, unless the bands are inverted, so it needn't be nearer the real one than the gap without."], "caution": "Some of these results are doubtful; see the notes after them.", "structure": {"cell": {"a": 5.879, "b": 5.986, "c": 10.159, "beta": 125.04}, "sites": [["Sr", "4e", 0.2593, 0.0419, 0.7485], ["Am", "2a", 0, 0, 0], ["Ta", "2d", 0.5, 0, 0.5], ["O", "4e", 0.1772, 0.0383, 0.2704], ["O", "4e", 0.2718, 0.6911, 0.0436], ["O", "4e", 0.3718, 0.2292, 0.0567]], "relaxed_in": "r²SCAN", "starting_structure": "a guess, made by putting other elements into another crystal's structure, with its cell estimated from like compounds, by learned potentials and a fit to DFT's volumes"}, "values": {"magnetic_order": "ferromagnetic", "kind_of_order_is_decided_in_this_method": false, "net_moment_μB_per_formula_unit": 6.0, "magnetisation_T": 0.48, "site_moments_μB": {"Am": 5.36}, "with_spin_orbit": {"sizes_of_spin_moments_μB": {"Am": 5.17}, "net_spin_moment_μB_per_formula_unit": 5.83}, "without_it_on_the_same_k_points": {"sizes_of_spin_moments_μB": {"Am": 5.36}, "net_spin_moment_μB_per_formula_unit": 6.0}, "list_of_orders": [{"order": "parallel spins", "energy_meV_per_magnetic_atom": 0}, {"order": "spins opposed in none of the Am–Am pairs at 5.88 Å, all at 5.90 Å and none at 5.99 Å", "energy_meV_per_magnetic_atom": 0.8}, {"order": "spins opposed in all of the Am–Am pairs at 5.88 Å, half at 5.90 Å and all at 5.99 Å", "energy_meV_per_magnetic_atom": 0.9}, {"order": "spins opposed in none of the Am–Am pairs at 5.88 Å, half at 5.90 Å and none at 5.99 Å", "energy_meV_per_magnetic_atom": 0.9}]}, "ground_state": {"method": "r²SCAN", "program": "dft", "energy_above_hull_meV_per_atom": 4}, "notes_on_the_results": {"notes": ["By their coarse meshes of k-points, the list's energies can be several meV off.", "The magnetic order is undecided, since the lowest states are too close to rank with confidence. One of them has opposed spins and no net moment, and the values are for another.", "This is the lowest state found from eight collinear starts. The list's distances and energies, per Am, are from rougher runs with fewer k-points, on the structure relaxed from parallel spins. With the full k-points, and relaxed only where that promised a gain, the best other state lies 0.8 meV per Am higher. The gap depends on the order: in r²SCAN and on the same k-points, another state, with opposed spins and no net moment, has a gap that is 0.07 eV wider. In the rougher runs, an opposed order at +1.9 meV per Am has a gap in r²SCAN that is 0.20 eV wider than parallel spins'. The list leaves out further states, from +1.3 up."]}}